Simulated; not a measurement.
{"formula": "Mg2SiO4", "space_group": "P-3m1", "property": "surface energy and band edges", "of": {"face": "(0 2 -2 1)", "terminations": ["MgO (out of MgO2), with O at 0.18 Å beneath it as cut", "O (out of MgO2), with O at 0.21 Å beneath it as cut"]}, "method": {"name": "r²SCAN on a slab", "program": "dft"}, "notes": ["The cut isn't flat, but goes round some atoms.", "The cut breaks 20.2 Mg–O (2.05 to 2.21 Å) bonds per nm², for the two new faces together.", "The slab's two sides differ, so its energy and stress are their means, and any pair of numbers is in the order of the terminations.", "The slab is bare and stoichiometric. A learned potential (PET-OMat) chose its cut.", "The remaining notes are on the crystal's structure and ground state.", "A real form can lie above another if it is made at high pressure or temperature. DFT can also misrank two forms, as r²SCAN puts rutile above anatase, and hcp Co above bcc.", "The gap in r²SCAN is typically 20 to 30% too narrow, by our tests."], "caution": "Some of these results are doubtful; see the notes after them.", "structure": {"cell": {"a": 5.939, "c": 4.777}, "sites": [["Mg", "1a", 0, 0, 0], ["Mg", "3f", 0.5, 0, 0.5], ["Si", "2d", "1/3", "2/3", 0.073], ["O", "2d", "1/3", "2/3", 0.735], ["O", "6i", 0.1884, 0.8116, 0.2232]], "relaxed_in": "r²SCAN", "starting_structure": "a calculated one from the Materials Project", "slab": {"atoms": 112, "thickness_A": 18.1, "surface_cell": {"a": 5.94, "b": 11.25, "gamma": 105.3}}}, "values": {"mean_surface_energy_J_per_m2": null, "ionisation_energy_eV": null, "electron_affinity_eV": null}, "ground_state": {"method": "r²SCAN", "program": "dft", "energy_above_hull_meV_per_atom": 66, "magnetic_order": "none"}, "notes_on_the_results": {"notes": ["As cut, the slab has an electric field inside, from a polar cut or from charge that passes between its sides, and it wasn't relaxed. Another termination of this face needn't have one. Such a field tilts a slab's levels, and makes its energy depend on its thickness. So its figures are unreliable, and none is given as a value.", "The remaining notes are on the crystal's structure and ground state.", "The crystal lies 66 meV per atom above another structure of this formula, a measured one (COD 9014297) in space group Pnma."], "on_the_method": {"known_error": "None applies, since it gives no value."}}, "run_times": {"this_property": ["The learned potential PET-OMat, first guess at the structure, which DFT may not use (14 atoms): 6 s on 4 vCPUs (AMD EPYC).", "The learned potential PET-OMat, screening and relaxations of candidate slabs, 4 runs (at most 128 atoms): from 1.9 min (1 face) to 8.7 min (12 faces) on 16 vCPUs (AMD EPYC), summing to 17 min.", "r²SCAN single point, 18 runs: from 12 s (42 atoms, 20 k-points, cell with vacuum) to 5.2 min (98 atoms, 64 k-points, cell with vacuum) on 16 vCPUs (AMD EPYC), summing to 21 min.", "r²SCAN single point, 9 runs: from 10 s (14 atoms, 90 k-points) to 33 s (28 atoms, 20 k-points, cell with vacuum) on 4 vCPUs (AMD EPYC), summing to 2.8 min.", "r²SCAN relaxation in a fixed cell, 8 runs (cell with vacuum): from 12 s (28 atoms, 12 k-points, 5 steps) to 97 s (140 atoms, 6 k-points, 7 steps) on 16 vCPUs (AMD EPYC), summing to 4.4 min.", "r²SCAN single point with band energies, 4 runs (cell with vacuum): from 37 s (42 atoms, 20 k-points, bands at 28 k-points) to 2.9 min (140 atoms, 8 k-points, bands at 18 k-points) on 16 vCPUs (AMD EPYC), summing to 4.9 min.", "r²SCAN single point with band energies, 2 runs (14 atoms, bands at 1 k-point): 5 s (60 k-points) and 6 s (48 k-points) on 4 vCPUs (AMD EPYC).", "HSE06 single point (14 atoms, 48 k-points): 15 s on 16 vCPUs (AMD EPYC).", "HSE06 single point, 4 runs (cell with vacuum): from 1.8 min (28 atoms, 9 k-points) to 28 min (84 atoms, 6 k-points) on 16 vCPUs (AMD EPYC), summing to 38 min.", "Together these used 23 vCPU-hours.", "These runs were for 7 cuts of its faces together."]}}